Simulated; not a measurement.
{"formula": "CuPdAsO6", "space_group": "P-31c", "property": "orbital make-up of the electronic states", "method": {"name": "r²SCAN, with Löwdin's projections of the states", "program": "our DFT code", "known_error": "In our tests on 61 crystals, our DFT code and VASP agreed within 0.05 eV on a centre and 1 point on a share nine times in ten, but another choice of orbitals often changes a share by 10 to 60% of itself, and typically moves a centre by 0.1 eV, or by 0.3 for an early metal's d and 0.7 for a metal's p."}, "notes": ["Our DFT code projects the states on free atoms' orbitals, made orthogonal by Löwdin's method, and our own script averages over energy, so counts and shares are approximate.", "A shell's centre is the mean energy of the middle 80% of its filled states, over all its element's atoms, and its marks are the means around their 10% and 90% points. Its count includes its share of the bonds, so a formally empty shell has one too.", "What a shell has below the lowest energy that is counted, as in the 2s bands of N, O and F, is left out, so its count can be short.", "Energies are from the Fermi level, and states are counted down to −12 eV, or −17 for As 4s. A shell may have gaps between its marks, so its centre is a mean and needn't be a level. Weight in a distant band can pull a mark far out, and the centre too.", "Densities of states are of both spins, and are converged to about 5%, except beside narrow peaks and in dips. Those at the Fermi level are averaged over about 0.1 eV, so beside a steep edge they take in its tail.", "The rest of the states lies in shells that aren't named, such as most elements' outer s, or in no orbital, as between the atoms. Most metals' empty p shells aren't projected on, so their neighbours' counts and shares take in part of that weight.", "The remaining notes are on the crystal's structure and ground state.", "r²SCAN binds monovalent Cu in oxides too weakly against divalent Cu and the metal, by about 0.1 eV for each Cu atom in our test against measurement. So it makes Cu₂O unstable against CuO and Cu, though the real one is stable.", "Without a U, r²SCAN can turn an insulating oxide or halide with moments into a metal.", "r²SCAN can give a metal moments that are too large, or that the real one lacks, and can choose the wrong order."], "structure": {"cell": {"a": 4.915, "c": 8.558}, "sites": [["Cu", "2b", 0, 0, 0], ["Pd", "2c", "1/3", "2/3", 0.25], ["As", "2d", "2/3", "1/3", 0.25], ["O", "12i", 0.0207, 0.3612, 0.6293]], "relaxed_in": "r²SCAN", "starting_structure": "a calculated one from the Alexandria database"}, "values": {"filled_shells": {"Cu 3d": {"electrons_per_atom": 9.0, "centre_eV": -3.36, "lower_mark_eV": -5.4, "upper_mark_eV": -1.5}, "Pd 4d": {"electrons_per_atom": 7.8, "centre_eV": -4.3, "lower_mark_eV": -7.1, "upper_mark_eV": -1.1}, "As 4s": {"electrons_per_atom": 0.7, "centre_eV": -9.69, "lower_mark_eV": -10.3, "upper_mark_eV": -4.8}, "As 4p": {"electrons_per_atom": 1.1, "centre_eV": -6.14, "lower_mark_eV": -7.5, "upper_mark_eV": -2.9}, "O 2p": {"electrons_per_atom": 4.9, "centre_eV": -3.51, "lower_mark_eV": -7.0, "upper_mark_eV": -0.8}}, "states_at_the_fermi_level_per_eV_per_atom": 0.3, "mean_states_per_eV_per_atom_in_ranges_from_the_fermi_level": {"−1.5 to 0 eV": 0.62, "−0.3 to 0 eV": 0.43, "0 to 0.3 eV": 0.3, "0 to 1.5 eV": 0.15}, "shares_at_the_fermi_level_percent": {"O 2p": 59, "Cu 3d": 25, "Pd 4d": 11, "As 4p": 1, "the rest": 4}, "states_at_the_fermi_level_per_eV_per_atom_of_its_element": {"Cu 3d": 0.69, "Pd 4d": 0.29, "As 4s": 0.006, "As 4p": 0.016, "O 2p": 0.27}}, "ground_state": {"method": "r²SCAN", "program": "our DFT code", "energy_above_hull_meV_per_atom": 81, "magnetic_order": "ferromagnetic"}, "notes_on_the_results": {"notes": ["Within 1.5 eV of the Fermi level the density of states, per eV and atom and averaged over about 0.1 eV, is highest (0.78) at −1.20 eV. Within 1.5 eV of the Fermi level it is lowest (0.000) at +1.35 eV."]}, "run_times": {"this_property": ["Our DFT code, r²SCAN single point with density of states (18 atoms, 256 k-points, 2,048-point k-mesh for the density of states, spin-polarised): 51 s on 16 vCPUs (AMD EPYC)."]}}